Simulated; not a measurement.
{"film": "CoAl", "face": "CoAl(110)", "precursor": "Co(iPr-amd)2", "co_reactants": ["Al(CH3CH(CH2)CH3)3"], "abbreviations": {"CH3CH(CH2)CH3": "isobutyl, C4H9", "HiPr-amd": "N,N'-diisopropylacetamidine, C8H18N2", "iPr-amd": "N,N'-diisopropylacetamidinate, C8H17N2"}, "about": "A calculated cycle of thermal atomic layer deposition (ALD), in growth on one face of the film itself, so it says nothing of nucleation on another material. Its values are calculated, and use a measurement only where they say so. The precursor and the process may never have been tried, and volatility wasn't calculated. * marks an adsorbed species, (g) a gas and (s) a solid. Formulas show which atoms are joined, and no multiple bonds.", "caveat": "In rev-vdW-DF2's tests of this slab with Cl, CO and an adatom, a finer k-mesh than the energies' moved an energy of adsorption by up to 0.02 eV (0.8%), a wider cell (where the site was the same) by 0.006 eV (0.3%), and more held layers by 0.04 eV (1.9%), where the percentages are of those energies' mean size. The clean slab has no moment in rev-vdW-DF2, but r²SCAN+rVV10 has a magnetic state that is 41 meV an atom lower, which isn't used.", "series": ["Thermal ALD on CoAl(110) with Al(CH3CH(CH2)CH3)3, in which the metal's precursor changes", "Thermal ALD on CoAl(110) from Co(iPr-amd)2, in which the co-reactant changes", "Thermal ALD from Co(iPr-amd)2 and Al(CH3CH(CH2)CH3)3, in which the film or its face changes"], "conditions": "Co(iPr-amd)2 at 10 Pa for 2 s, then Al(CH3CH(CH2)CH3)3 at 100 Pa for 10 s, each followed by 5 s in vacuum.", "method": {"slab": "The slab was cut from the crystal at rev-vdW-DF2's lattice (a = 2.839 Å), and is 6.2 Å thick, with its lowest 50% of atoms held and Al and Co outermost. It's the face that NiAl and RhAl have lowest in rev-vdW-DF2, and its surface energy is 5% above that of CoAl's own lowest, (210), at the middle of the film's range of chemical potentials.", "dft": "Plane-wave PAW DFT in our DFT code. Each adsorbed fragment and each step was calculated alone on a slab about 11 to 14 Å wide. Learned potentials proposed poses and paths, and rev-vdW-DF2 gave the structures and the adsorbates' harmonic vibrations. r²SCAN+rVV10, optB88-vdW and RPBE are single points on those. optB88-vdW is close kin to rev-vdW-DF2, so their agreement shows little. RPBE has no dispersion, and can leave a molecule unbound on those structures, which acts as a false barrier to its landing, so its kinetics means little for bulky precursors. r²SCAN+rVV10 would make this slab a magnet, so for states with a moment it ran without spin, and rev-vdW-DF2's change with spin was added. ", "network": "The steps were listed by rule: the loss of each ligand, the scissions of small fragments, chosen transfers of H and of ligands, and the ways to volatile products. A step outside that list may be faster. A metal complex or silane that any of our cycles doses is taken only in the pose in which it lands, even where a step makes it on the face. Some have a form that is lower by 0.2 to about 2 eV, so such a step can be far too slow. A larger ligand breaks down only by the one or two routes that a rough search with the learned potential PET-MAD found easiest, and takes H in one order. That choice matters: for one Ru precursor, adding other cycles' carbon fragments cut the growth 7 to 600 times, and the precursor's own deposition thousands of times. The co-reactant by itself runs on all this cycle's steps, which depend on the precursor's ligands, so its own deposit, and whether growth counts as self-limited, can differ greatly between cycles on one face.", "rates": "Harmonic transition-state theory, on the adsorbates' own modes less a saddle's lowest, with those under 50 cm⁻¹ raised to that, and ideal gases with their full entropy. There's no tunnelling, and equivalent paths count once. Diffusion and a molecule's landing in its adsorbed state are assumed to have no barrier. An atom joins or leaves a solid, with no barrier, as a bare adatom. On a flat face a lone one usually lies well above the solid, so the last ligand may leave more easily at a real step or island. A metal atom can also do so with one of the face's O, as at a kink, and in a further run with one halogen. Either can give etching, which may or may not be real. Where DFT's layers of a compound film's own elements, or of Al or Zn, gather into islands, atoms also pass straight between those and the solids, which can speed etching as well as growth, though a step's values are a lone adatom's. Other atoms first have to leave theirs.", "simulation": "Our own mean-field rate equations, with 15 sites a nm² and nothing fitted to measurements, ran from the clean face for up to 100 cycles. Residues can go on building up for thousands, so even a growth that isn't marked as still changing may later fall, or stop. By-products never return, one with a metal, Si or B but no C or H leaves no faster than its vapour pressure in that functional allows (where it isn't also a reactant, and the calculated solids and 100 Pa of O2 can make it up; RPBE's is often many powers of ten above the others', and can give false etching), and the face keeps its structure. In a cycle, residues stay on top and block the face, and a solid that their chemical potentials favour is only noted. The precursor was also run by itself, on the steps that all its cycles on this face share, and once more with its metal's carbides, nitrides, oxides and phosphides free to grow and one atomic layer of the film within reach. Any carbon of its own can also become graphite, with no barrier, in a third such run, and in no other. In those three its own O, and its N except on a nitride, are crowded as its other fragments are. No other solid has a surface of its own, so the model can miss the growth of an oxide that ends a real window. The cycles ended sooner only where they repeated exactly, or were very slow to integrate. Any others are marked as still changing if their deposit varied by over 5% plus 0.005 atoms a nm² in the last 30, unless they swing. A swing's mean can depend on the time steps. The metal and each calculated compound of the film's two elements can grow, with no barrier to nucleation or to mixing, though a bare metal atom reaches a compound only through its pure solid, and one atomic layer of the earlier film can react in each cycle, or in the whole of a reactant's run by itself. Many windows rest on that depth. Bare foreign adatoms that are under 1e-20 a site name no solid, unless the face also holds islands of them, or bare carbon chains.", "crowding": "A fragment's binding weakens as in DFT's layers of it, or of one with the same two or more atoms other than H, and steeply beyond the densest, which a small cell can make too sharp for a large ligand. Any other, and NH3, is raised by the layer's spreading pressure times its van der Waals footprint, and if it's volatile by at most its binding. Any attraction in DFT's layers is left out, unless single atoms gather into islands. A gas with a calculated vapour pressure counts as volatile above 1e-4 Pa, a sharp switch that can itself start or stop the growth. Only this cycle's own layers lend their curves, so another cycle on this face may crowd the same fragment differently. A molecule that may lie on top of the layer takes almost no room, so one that evaporates slowly can pile up past a layer. A metal complex's saddle is raised as its reactants are, and any other by the mean of its two sides. There are no hydrogen bonds between unlike species, so NH3 and H2O are hindered too much. In 5678 of our rev-vdW-DF2 calculations of a fragment or a saddle in a layer of another, made after this rule was chosen, the mean rise was 0.52 eV, and 0.80 eV by this rule, whose mean error was 0.50 eV (77% of the rises' mean size). 40% of those layers were of O, CO, Cl or F, and 75% on pure metals. A full layer can jam, since a step's products need their whole size in it, which can give a false lack of growth. Growth can be very sensitive to those sizes: making one residue 7% smaller cut one cycle's a hundredfold, and giving fragments that differ only in H their own sizes, in place of one, moved some onsets by over 200 K, in several functionals alike. The model also assumes that H crowds only H, that bare metal atoms crowd only each other, that a co-reactant's own O, N, halogen, Si, B, Al or Zn species crowd only each other (but for O beside a halide or oxide precursor), and that all the rest crowd each other. In DFT's layers those groups do crowd each other. The assumption stands in for a real layer's defects and for reactions on top of it, so the groups' amounts can add up to more than a real face holds. One further run has a single group. Where a layer was calculated in two cells, and its lone fragment binds more strongly in the wider one than in the narrower, that gain is left out, as is any smaller repulsion."}, "checks_against_measurements": ["This model missed our pass mark against published processes (70% of each outcome right, and temperatures within 50 K, better than guessing their median and 75% in order). So did an earlier version, whose cases guided its changes. It ran at its own doses, on flat faces, and is fitted to no case, but wasn't built blind to any. Growth counted, self-limited or not, at any temperature that the paper tried, unless one foreign solid stayed favoured. The figures are rev-vdW-DF2's. Its new cases are too few for a pass. Of 6 processes that grew the metal, it grew it in 3, but all of those are just old cases with one more dose. In 6 that grew an oxide or a nitride, it grew no metal, but nothing else either. For 7 precursors, its temperatures of decomposition were a mean 219 K from the published ones (42% of the absolute temperature; +162 K with its sign), or 120 K (23%; +40 K) if their carbon can become graphite, against 85 K for guessing their median. Many of the published ones are only upper bounds, and one is disputed. On the old cases, which are no test of the changes, it grew the metal in 19 of the 24 that did (RPBE in 4, and rev-vdW-DF2 in 2 if every adsorbate crowds every other), and wrongly in 3 of the 11 that didn't. It was off by 78 K (16%; +58 K) in 18 lowest reported temperatures of growth, against 47 K for guessing, and by 267 K (50%; +255 K) in 8 of decomposition, or 126 K (24%; +37 K) with graphite, against 86 K. Temperatures outside 50 to 650 °C count as those ends, and without graphite 9 of the 15 precursors didn't decompose below 650 °C. Most of the processes that grew the metal burn the ligands of Ru, Rh or Ir, and none confirms the model's growth from a chloride, or of a silicide or an aluminide.", "Against the tabulated enthalpies of 26 whole reactions of 12 precursors (halides, carbonyls and RuO₄), for each molecule of precursor, the mean absolute error was 1.57 eV (47% of the mean size) in rev-vdW-DF2, 1.59 (47%) in r²SCAN+rVV10, 1.94 (57%) in optB88-vdW and 1.76 (52%) in RPBE. Every one was too far uphill in every method, so the methods' spread doesn't show this error. VASP repeated three of them in all but RPBE, and was a further 0.05 to 0.36 eV uphill (2% to 13% of the error). In rev-vdW-DF2, 93 differences between them of over 0.3 eV (5.1 on average) were 15% off, and 95% had the right sign. So rev-vdW-DF2 missed our pass mark (0.5 eV and 15%). For 3 that burn two precursors' ligands, the mean absolute error was 5.53 eV (8.9% of the mean size) in rev-vdW-DF2, 4.46 (7.1%) in r²SCAN+rVV10, 5.67 (9.1%) in optB88-vdW and 4.88 (7.8%) in RPBE. So rev-vdW-DF2 missed our pass mark (the same).", "Against 15 barriers of small molecules on Ru, Rh, Ir and NiAl, derived from measurements (three are those of functionals that match molecular beams, one of them RPBE), the mean absolute error was 0.41 eV (46% of the mean size) in rev-vdW-DF2, 0.50 (55%) in r²SCAN+rVV10, 0.35 (39%) in optB88-vdW and 0.16 (18%) in RPBE. On average rev-vdW-DF2 put the 7 from the gas 0.56 eV (77%) too low, the 5 splittings on the surface 0.29 eV (31%) too low and the 3 recombinations 0.28 eV (22%) too high. In rev-vdW-DF2, 29 differences between them of over 0.2 eV (0.87 on average) were 58% off, and 86% had the right sign. So rev-vdW-DF2 missed our pass mark (0.2 eV and 25%, with differences under 50% off and 85% right in sign). RPBE met it. Trends between faces are barely tested. No measured case had a halogen, a precursor or a large ligand, or was on Mo or a silicide.", "Against 9 binding energies of H, O and small molecules on Ru, Rh and Ir, derived from measurements, the mean absolute error was 0.33 eV (29% of the mean size) in rev-vdW-DF2, 0.49 (43%) in r²SCAN+rVV10, 0.33 (29%) in optB88-vdW and 0.29 (25%) in RPBE. In rev-vdW-DF2, all of them were too strong. RPBE's error is mostly that of NH₃ and two alkanes, which it binds too weakly or not at all. In rev-vdW-DF2, 7 differences between them of over 0.2 eV (0.61 on average) were 25% off, and 100% had the right sign. So rev-vdW-DF2 missed our pass mark (0.2 eV and 25%, with differences under 50% off and 85% right in sign). Trends between faces are barely tested. No measured case had a halogen, a precursor or a large ligand, or was on Mo or a compound."], "this_network": {"fragments": 81, "steps": {"with a saddle": 115, "with no saddle on their lowest proposed path": 1, "with an estimated top": 1}, "layers": 15}, "how_steps_are_given": "Each functional's list is the reaction energy and the barrier (electronic, in eV), and log10 of the rate constant per second at 200, 300 and 400 °C. All are for the bare face, and count from reactants that lie apart, so crowding changes them. A rate is the constant times each reactant's coverage, and a landing's is for one site at its dose's pressure. The bonds and the prefactor are rev-vdW-DF2's, and the prefactor goes with the electronic barrier at 300 °C. The lists of fastest steps rank only scissions, chosen transfers and desorption, and not additions or most other reverse steps, which may be faster.", "cycle": {"simulation": "rev-vdW-DF2's at 400 °C", "outcome": "no growth of CoAl, with solid C favoured", "route": "A closed route for one unit of film, which doesn't run at any useful rate. It's pieced together from the commonest steps in any of that simulation's cycles, with a preference for taking up a co-reactant and for ordinary by-products.", "net": {"reaction": "Co(iPr-amd)2(g) + Al(CH3CH(CH2)CH3)3(g) → CoAl(s) + 3 CH3C(CH2)CH3(g) + 10/3 CH3CCH(g) + 2 CH3CN(g) + 2 HCN(g) + 47/6 H2(g)", "electronic energy, and free energy at 200, 300 and 400 °C with each gas at 1 bar, in eV": {"rev-vdW-DF2": [14.95, 0.92, -1.49, -3.92], "r²SCAN+rVV10": [17.22, 3.19, 0.78, -1.64], "optB88-vdW": [14.81, 0.78, -1.64, -4.06], "RPBE": [11.76, -2.27, -4.68, -7.11]}, "agreement": "The functionals disagree on the sign at 300 °C, where they differ by up to 5.46 eV, or 254% of its mean size.", "by_other_methods": {"about": "Enthalpy at 298 K, partly from measurement. The gases and the solid's free atoms are in each method, in Gaussians, with rev-vdW-DF2's vibrations. The atoms condense by their elements' measured enthalpies of sublimation (CRC Handbook, 2000), and a compound forms from its elements in rev-vdW-DF2. It has no spin–orbit coupling, whose lowering of a heavy atom would put deposition further downhill. No rate or simulation uses it. Against the tabulated enthalpies of 12 reductions of gaseous halides and oxides by H₂, the mean absolute error was 0.46 eV (20% of the mean size) in ωB97M-V, 0.55 (23%) in ωB97M(2) and 0.35 (15%) in CCSD(T). So ωB97M-V missed our pass mark (0.5 eV and 15%). On the 26 reactions by which the slabs' methods were checked, the mean absolute error was 0.72 eV (21% of the mean size) in ωB97M-V, 0.85 (25%) in ωB97M(2) and 0.32 (9.4%) in CCSD(T). On the 3 that burn ligands, the mean absolute error was 1.68 eV (2.7% of the mean size) in ωB97M-V, 1.68 (2.7%) in ωB97M(2) and 0.32 (2.1%) in CCSD(T) (on the 1 that gave a value). No scored case had Rh or Ir. The double hybrid ωB97M(2) can break down on Ni and Co complexes: it gives 4.0 eV for Ni(CO)4 → Ni + 4 CO, over twice CCSD(T)'s 1.9. No scored case had Co.", "enthalpy_at_25_°C_eV": {"ωB97M-V": 13.44, "ωB97M(2)": 13.31}}}, "doses": [{"dose": "Co(iPr-amd)2", "sum": "Co(iPr-amd)2(g) + Al* → CoAl(s) + 2 CH3CN(g) + 2 HCN(g) + 10/3 CCC* + 47/6 H2(g) + 31/3 H*", "steps": [{"step": "Co(iPr-amd)2(g) → Co(iPr-amd)2*", "rev-vdW-DF2": [-2.75, 0.0, 3.6, 3.6, 3.6], "r²SCAN+rVV10": [-2.15, 0.0, 3.6, 3.6, 3.6], "optB88-vdW": [-2.95, 0.0, 3.6, 3.6, 3.6], "RPBE": [0.74, 0.74, -12.5, -11.1, -10.1]}, {"step": "Co(iPr-amd)2* → Co(CH3CH(CH2)NC(CH3)NCH(CH3)CH3)(iPr-amd)* + H*", "rev-vdW-DF2": [-1.08, 0.47, 5.8, 6.5, 7.0], "r²SCAN+rVV10": [-1.19, 9.4, 9.5, 9.6], "optB88-vdW": [-0.88, 0.77, 2.6, 3.9, 4.8], "RPBE": [-0.44, 1.42, -4.3, -1.8, -0.1], "bonds_at_the_saddle": "C–H 1.48 Å", "log10_prefactor": 10.7}, {"step": "Co(CH3CH(CH2)NC(CH3)NCH(CH3)CH3)(iPr-amd)* → Co(iPr-amd)* + CH3CH(CH2)NC(CH3)NCH(CH3)CH3*", "rev-vdW-DF2": [-0.95, 0.93, 2.8, 4.5, 5.7], "r²SCAN+rVV10": [0.73, 4.9, 6.2, 7.1], "optB88-vdW": [-0.77, 1.02, 1.8, 3.7, 5.0], "RPBE": [-1.05, 1.17, 0.2, 2.4, 3.9], "bonds_at_the_saddle": "Co–N 2.42 Å", "log10_prefactor": 12.7}, {"step": "Co(iPr-amd)* → Co* + iPr-amd*", "rev-vdW-DF2": [-0.01, 0.48, 7.7, 8.6, 9.3], "r²SCAN+rVV10": [0.7, 5.4, 6.8, 7.7], "optB88-vdW": [0.06, 0.45, 8.0, 8.9, 9.5], "RPBE": [0.39, 0.42, 8.0, 8.8, 9.4], "bonds_at_the_saddle": "Co–N 2.45 Å", "log10_prefactor": 12.9}, {"step": "iPr-amd* → CH3CH(CH2)NC(CH3)NCH(CH3)CH3* + H*", "rev-vdW-DF2": [-0.71, 0.37, 10.4, 10.9, 11.3], "r²SCAN+rVV10": [-0.93, 0.28, 11.4, 11.7, 11.9], "optB88-vdW": [-0.59, 0.47, 9.4, 10.0, 10.5], "RPBE": [-0.55, 0.43, 9.7, 10.3, 10.7], "bonds_at_the_saddle": "C–H 1.45 Å", "log10_prefactor": 14.1}, {"step": "CH3CH(CH2)NC(CH3)NCH(CH3)CH3* → CH3CH(CH)NC(CH3)NCH(CH3)CH3* + H*", "times": "2", "rev-vdW-DF2": [-0.18, 0.38, 10.3, 10.9, 11.3], "r²SCAN+rVV10": [-0.18, 0.39, 10.2, 10.7, 11.1], "optB88-vdW": [0.42, 9.9, 10.5, 10.9], "RPBE": [0.43, 9.7, 10.4, 10.8], "bonds_at_the_saddle": "C–H 1.68 Å", "log10_prefactor": 14.2}, {"step": "CH3CH(CH)NC(CH3)NCH(CH3)CH3* → CH3CH(CH3)NC(CH3)N* + CH3CHCH*", "times": "2", "rev-vdW-DF2": [-0.6, 0.83, 5.7, 7.0, 8.0], "r²SCAN+rVV10": [-0.53, 0.9, 4.9, 6.4, 7.5], "optB88-vdW": [-0.66, 0.83, 5.6, 7.0, 8.0], "RPBE": [-1.08, 0.8, 5.9, 7.3, 8.2], "bonds_at_the_saddle": "C–N 2.12 Å", "log10_prefactor": 14.3}, {"step": "CH3CH(CH3)NC(CH3)N* → CH3CH(CH2)NC(CH3)N* + H*", "times": "2", "rev-vdW-DF2": [-0.48, 0.53, 7.6, 8.3, 8.9], "r²SCAN+rVV10": [-0.89, 10.0, 10.3, 10.5], "optB88-vdW": [-0.23, 0.72, 5.6, 6.7, 7.4], "RPBE": [0.87, 4.0, 5.4, 6.3], "bonds_at_the_saddle": "C–H 1.47 Å", "log10_prefactor": 13.0}, {"step": "CH3CH(CH2)NC(CH3)N* → CH3C(N)NCH(CH2)CH2* + H*", "times": "2", "rev-vdW-DF2": [0.0, 1.05, 3.4, 5.1, 6.3], "r²SCAN+rVV10": [1.0, 4.0, 5.6, 6.7], "optB88-vdW": [0.12, 1.17, 2.1, 4.1, 5.4], "RPBE": [0.28, 1.31, 0.6, 2.8, 4.3], "bonds_at_the_saddle": "C–H 1.52 Å", "log10_prefactor": 14.3}, {"step": "CH3C(N)NCH(CH2)CH2* → CH3C(N)NCH(CH)CH2* + H*", "times": "2", "rev-vdW-DF2": [0.47, 9.3, 10.0, 10.5], "r²SCAN+rVV10": [-0.15, 0.5, 8.9, 9.7, 10.3], "optB88-vdW": [-0.1, 0.52, 8.7, 9.5, 10.1], "RPBE": [-0.09, 0.52, 8.7, 9.5, 10.1], "bonds_at_the_saddle": "C–H 1.72 Å", "log10_prefactor": 14.1}, {"step": "CH3C(N)NCH(CH)CH2* → CH3C(N)N* + CH2CHCH*", "times": "2", "rev-vdW-DF2": [-0.43, 0.64, 7.1, 8.2, 9.0], "r²SCAN+rVV10": [-0.36, 0.66, 6.8, 8.0, 8.8], "optB88-vdW": [-0.46, 0.59, 7.6, 8.6, 9.3], "RPBE": [-0.61, 0.58, 7.7, 8.7, 9.4], "bonds_at_the_saddle": "C–N 2.10 Å", "log10_prefactor": 13.8}, {"step": "CH3C(N)N* → CH3CN* + N*", "times": "2", "rev-vdW-DF2": [-0.44, 1.26, 1.0, 3.2, 4.8], "r²SCAN+rVV10": [-0.68, 1.21, 3.7, 5.2], "optB88-vdW": [-0.37, 1.23, 1.3, 3.5, 5.1], "RPBE": [-0.32, 1.25, 1.0, 3.3, 4.9], "bonds_at_the_saddle": "C–N 2.03 Å", "log10_prefactor": 14.3}, {"step": "CH2CHCH* → CHCHCH* + H*", "times": "2", "rev-vdW-DF2": [-0.19, 0.41, 9.5, 10.1, 10.5], "r²SCAN+rVV10": [-0.3, 0.32, 10.5, 10.9, 11.2], "optB88-vdW": [-0.18, 0.43, 9.4, 10.0, 10.4], "RPBE": [0.07, 0.54, 8.2, 9.0, 9.6], "bonds_at_the_saddle": "C–H 1.64 Å", "log10_prefactor": 13.7}, {"step": "CH3CHCH* → CH3CHC* + H*", "times": "2", "rev-vdW-DF2": [-0.48, 0.35, 11.0, 11.5, 11.9], "r²SCAN+rVV10": [-0.59, 0.38, 10.8, 11.3, 11.7], "optB88-vdW": [-0.43, 0.36, 10.9, 11.5, 11.8], "RPBE": [-0.44, 11.4, 11.9, 12.2], "bonds_at_the_saddle": "C–H 1.56 Å", "log10_prefactor": 14.6}, {"step": "CHCHCH* → C2H2* + CH*", "times": "2", "rev-vdW-DF2": [-0.81, 0.38, 9.1, 9.8, 10.3], "r²SCAN+rVV10": [-1.02, 0.29, 10.0, 10.6, 11.0], "optB88-vdW": [-0.74, 0.45, 8.3, 9.2, 9.8], "RPBE": [-0.9, 0.26, 10.3, 10.8, 11.2], "bonds_at_the_saddle": "C–C 1.86 Å", "log10_prefactor": 13.1}, {"step": "CH3CHC* → CH3CC* + H*", "times": "2", "rev-vdW-DF2": [-0.17, 0.75, 6.9, 8.1, 9.0], "r²SCAN+rVV10": [-0.23, 0.76, 6.8, 8.0, 8.9], "optB88-vdW": [0.8, 6.4, 7.7, 8.6], "RPBE": [-0.1, 0.79, 6.5, 7.8, 8.7], "bonds_at_the_saddle": "C–H 1.44 Å", "log10_prefactor": 14.7}, {"step": "CH3CC* → CH2CC* + H*", "times": "2", "rev-vdW-DF2": [0.12, 0.99, 3.4, 4.9, 6.0], "r²SCAN+rVV10": [0.1, 1.0, 3.2, 4.8, 5.9], "optB88-vdW": [0.16, 1.05, 2.7, 4.4, 5.5], "RPBE": [0.19, 1.15, 1.6, 3.5, 4.8], "bonds_at_the_saddle": "C–H 1.59 Å", "log10_prefactor": 13.6}, {"step": "CH2CC* → CHCC* + H*", "times": "2", "rev-vdW-DF2": [0.03, 0.83, 4.7, 6.0, 6.9], "r²SCAN+rVV10": [-0.09, 0.77, 5.3, 6.5, 7.3], "optB88-vdW": [0.1, 0.95, 3.4, 4.9, 6.0], "RPBE": [0.39, 1.12, 3.3, 4.6], "bonds_at_the_saddle": "C–H 1.62 Å", "log10_prefactor": 13.2}, {"step": "CH3CN* → CH3CN(g)", "times": "2", "rev-vdW-DF2": [2.17, 2.17, -5.2, -1.4, 1.4], "r²SCAN+rVV10": [2.52, 2.52, -9.0, -4.4, -1.3], "optB88-vdW": [2.06, 2.06, -4.2, -0.5, 2.1], "RPBE": [1.17, 1.17, 5.4, 7.4, 8.8], "log10_prefactor": 17.7}, {"step": "CHCC* → CCC* + H*", "times": "2", "rev-vdW-DF2": [0.68, 7.2, 8.2, 9.0], "r²SCAN+rVV10": [-0.19, 0.71, 6.8, 7.9, 8.7], "optB88-vdW": [-0.05, 0.75, 6.4, 7.6, 8.5], "RPBE": [-0.15, 0.69, 7.1, 8.1, 8.9], "bonds_at_the_saddle": "C–H 1.68 Å", "log10_prefactor": 14.2}, {"step": "C2H2* → CHC* + H*", "times": "2", "rev-vdW-DF2": [0.25, 1.17, 2.9, 4.8, 6.2], "r²SCAN+rVV10": [0.3, 1.26, 1.9, 4.0, 5.5], "optB88-vdW": [0.25, 1.21, 2.4, 4.5, 5.9], "RPBE": [0.32, 1.18, 2.8, 4.7, 6.2], "bonds_at_the_saddle": "C–H 1.58 Å", "log10_prefactor": 15.1}, {"step": "CHC* → C2* + H*", "times": "2", "rev-vdW-DF2": [0.28, 1.3, 0.7, 2.9, 4.5], "r²SCAN+rVV10": [0.32, 1.34, 0.3, 2.6, 4.2], "optB88-vdW": [0.27, 1.33, 0.4, 2.6, 4.2], "RPBE": [0.35, 1.34, 0.2, 2.5, 4.1], "bonds_at_the_saddle": "C–H 1.62 Å", "log10_prefactor": 14.3}, {"step": "C2* → 2 C*", "times": "2/3", "rev-vdW-DF2": [-0.5, 1.18, 0.6, 2.8, 4.3], "r²SCAN+rVV10": [-0.77, 1.17, 0.7, 2.9, 4.3], "optB88-vdW": [-0.38, 1.28, -0.5, 1.8, 3.5], "RPBE": [-0.2, 1.53, -3.1, -0.4, 1.6], "bonds_at_the_saddle": "C–C 2.00 Å", "log10_prefactor": 13.1}, {"step": "CH* → C* + H*", "times": "2", "rev-vdW-DF2": [0.9, 4.3, 5.9, 6.9], "r²SCAN+rVV10": [-0.25, 0.85, 4.9, 6.3, 7.3], "optB88-vdW": [-0.1, 0.95, 3.8, 5.4, 6.6], "RPBE": [0.11, 1.14, 1.8, 3.8, 5.2], "bonds_at_the_saddle": "C–H 1.53 Å", "log10_prefactor": 13.8}, {"step": "C2* + C* → CCC*", "times": "4/3", "rev-vdW-DF2": [0.07, 1.26, -0.4, 1.9, 3.5], "r²SCAN+rVV10": [0.11, 1.25, -0.3, 2.0, 3.6], "optB88-vdW": [1.34, -1.2, 1.3, 3.0], "RPBE": [-0.18, 1.23, -0.1, 2.1, 3.7], "bonds_at_the_saddle": "C–C 1.86 Å", "log10_prefactor": 13.0}, {"step": "C* + N* → CN*", "times": "2", "rev-vdW-DF2": [0.11, 2.07, -8.5, -4.7, -2.0], "r²SCAN+rVV10": [0.22, 2.3, -11.0, -6.7, -3.7], "optB88-vdW": [0.06, 2.01, -7.9, -4.2, -1.6], "RPBE": [-0.34, 1.9, -6.7, -3.2, -0.8], "bonds_at_the_saddle": "C–N 1.89 Å", "log10_prefactor": 13.5}, {"step": "CN* + H* → HCN*", "times": "2", "rev-vdW-DF2": [0.03, 1.0, 2.5, 4.3, 5.7], "r²SCAN+rVV10": [0.03, 1.07, 1.7, 3.7, 5.1], "optB88-vdW": [0.02, 1.03, 2.2, 4.1, 5.4], "RPBE": [0.11, 0.99, 2.5, 4.4, 5.7], "bonds_at_the_saddle": "C–H 1.41 Å", "log10_prefactor": 13.1}, {"step": "HCN* → HCN(g)", "times": "2", "rev-vdW-DF2": [2.29, 2.29, -6.8, -2.6, 0.3], "r²SCAN+rVV10": [2.67, 2.67, -10.8, -5.9, -2.5], "optB88-vdW": [2.17, 2.17, -5.5, -1.6, 1.2], "RPBE": [1.47, 1.47, 1.9, 4.6, 6.4], "log10_prefactor": 17.5}, {"step": "2 H* → H2*, with no saddle by assumption", "times": "47/6", "note": "Many starts of H2* fell apart as they relaxed on the learned potential PET-MAD, so the simulation lets it split and rejoin with no saddle, beside any path that has one. DFT didn't test that.", "reaction_energy_eV": {"rev-vdW-DF2": 1.43, "r²SCAN+rVV10": 1.67, "optB88-vdW": 1.3, "RPBE": 1.2}}, {"step": "H2* → H2(g)", "times": "47/6", "rev-vdW-DF2": [0.04, 0.04, 11.6, 11.5, 11.4], "r²SCAN+rVV10": [0.04, 0.04, 11.7, 11.6, 11.5], "optB88-vdW": [0.05, 0.05, 11.5, 11.4, 11.3], "RPBE": [0.0, 0.0, 12.1, 11.9, 11.8], "log10_prefactor": 11.9}, {"step": "Co* → Co(s)", "note": "r²SCAN+rVV10's energy is left out, since the adatom's borrowed change with spin wouldn't cancel against the solid's own. That functional's simulation still uses it.", "reaction_energy_eV": {"rev-vdW-DF2": -0.96, "optB88-vdW": -0.91, "RPBE": -0.7}}, {"step": "Co(s) + Al* → CoAl(s)", "reaction_energy_eV": {"rev-vdW-DF2": -0.65, "r²SCAN+rVV10": -0.53, "optB88-vdW": -0.62, "RPBE": -0.77}}]}, {"dose": "Al(CH3CH(CH2)CH3)3", "sum": "Al(CH3CH(CH2)CH3)3(g) + 10/3 CCC* + 31/3 H* → Al* + 3 CH3C(CH2)CH3(g) + 10/3 CH3CCH(g)", "steps": [{"step": "Al(CH3CH(CH2)CH3)3(g) → Al(CH3CH(CH2)CH3)3*", "rev-vdW-DF2": [-1.84, 0.0, 4.8, 4.7, 4.7], "r²SCAN+rVV10": [-2.13, 0.0, 4.8, 4.7, 4.7], "optB88-vdW": [-1.87, 0.0, 4.8, 4.7, 4.7], "RPBE": [0.48, 0.48, -6.2, -5.3, -4.7]}, {"step": "Al(CH3CH(CH2)CH3)3* → Al(CH3CH(CH2)CH3)2* + CH3CH(CH2)CH3*", "note": "Its lowest proposed path had no saddle. Any further barrier is the height of a pose on that path over the lowest one.", "rev-vdW-DF2": [-0.83, 0.0, 13.0, 13.1, 13.1], "r²SCAN+rVV10": [-0.94, 0.0, 13.0, 13.1, 13.1], "optB88-vdW": [-0.76, 0.0, 13.0, 13.1, 13.1], "RPBE": [-0.82, 0.0, 12.9, 12.9, 12.8], "log10_prefactor": 13.1}, {"step": "Al(CH3CH(CH2)CH3)2* → Al(CH3CH(CH2)CH3)* + CH3CH(CH2)CH3*", "rev-vdW-DF2": [-0.32, 0.22, 10.0, 10.6, 10.9], "r²SCAN+rVV10": [-0.43, 0.24, 9.8, 10.4, 10.8], "optB88-vdW": [0.32, 9.0, 9.7, 10.2], "RPBE": [-0.63, 0.02, 12.2, 12.4, 12.4], "bonds_at_the_saddle": "Al–C 2.47 Å", "log10_prefactor": 12.5}, {"step": "Al(CH3CH(CH2)CH3)* → Al* + CH3CH(CH2)CH3*", "rev-vdW-DF2": [0.54, 1.3, -1.4, 0.9, 2.6], "r²SCAN+rVV10": [0.51, 1.34, -1.7, 0.6, 2.3], "optB88-vdW": [0.68, 1.41, -2.5, 0.0, 1.8], "RPBE": [1.1, 1.74, -6.1, -2.9, -0.7], "bonds_at_the_saddle": "Al–C 2.51 Å", "log10_prefactor": 12.4}, {"step": "CH3CH(CH2)CH3* → CH3C(CH2)CH3* + H*", "times": "3", "rev-vdW-DF2": [-0.64, 0.17, 11.3, 11.4, 11.5], "r²SCAN+rVV10": [-0.73, 11.6, 11.7, 11.7], "optB88-vdW": [-0.54, 0.26, 10.3, 10.6, 10.8], "RPBE": [-0.38, 0.39, 8.9, 9.4, 9.8], "bonds_at_the_saddle": "C–H 1.47 Å", "log10_prefactor": 12.9}, {"step": "CH3C(CH2)CH3* → CH3C(CH2)CH3(g)", "times": "3", "rev-vdW-DF2": [1.22, 1.22, 5.2, 7.4, 8.9], "r²SCAN+rVV10": [1.47, 1.47, 2.5, 5.2, 7.1], "optB88-vdW": [1.1, 1.1, 6.4, 8.4, 9.8], "RPBE": [0.08, 0.08, 13.0, 13.1, 13.1], "log10_prefactor": 18.1}, {"step": "CCC* + H* → CHCC*", "times": "10/3", "rev-vdW-DF2": [0.81, 4.2, 5.8, 6.8], "r²SCAN+rVV10": [0.19, 0.9, 3.3, 5.0, 6.2], "optB88-vdW": [0.05, 0.8, 4.3, 5.9, 6.9], "RPBE": [0.15, 0.84, 4.0, 5.5, 6.6], "bonds_at_the_saddle": "C–H 1.68 Å", "log10_prefactor": 12.9}, {"step": "CHCC* + H* → CH2CC*", "times": "10/3", "rev-vdW-DF2": [-0.03, 0.8, 4.1, 5.7, 6.7], "r²SCAN+rVV10": [0.09, 0.86, 3.5, 5.1, 6.3], "optB88-vdW": [-0.1, 0.85, 3.6, 5.2, 6.3], "RPBE": [-0.39, 0.74, 4.8, 6.2, 7.2], "bonds_at_the_saddle": "C–H 1.62 Å", "log10_prefactor": 12.7}, {"step": "CH2CC* + H* → CH3CC*", "times": "10/3", "rev-vdW-DF2": [-0.12, 0.87, 3.2, 4.8, 5.9], "r²SCAN+rVV10": [-0.1, 0.9, 2.9, 4.5, 5.7], "optB88-vdW": [-0.16, 0.89, 3.1, 4.7, 5.8], "RPBE": [-0.19, 0.97, 2.2, 4.0, 5.2], "bonds_at_the_saddle": "C–H 1.59 Å", "log10_prefactor": 12.5}, {"step": "CH3CC* + H* → CH3CCH*", "times": "10/3", "rev-vdW-DF2": [-0.12, 0.87, 3.9, 5.5, 6.7], "r²SCAN+rVV10": [-0.15, 0.93, 3.2, 5.0, 6.2], "optB88-vdW": [-0.15, 0.88, 3.7, 5.4, 6.5], "RPBE": [-0.07, 0.88, 3.8, 5.5, 6.6], "bonds_at_the_saddle": "C–H 1.55 Å", "log10_prefactor": 13.2}, {"step": "CH3CCH* → CH3CCH(g)", "times": "10/3", "rev-vdW-DF2": [2.92, 2.92, -12.9, -7.6, -4.0], "r²SCAN+rVV10": [3.32, 3.32, -17.2, -11.2, -7.0], "optB88-vdW": [2.78, 2.78, -11.5, -6.4, -2.9], "RPBE": [1.99, 1.99, -3.0, 0.5, 3.0], "log10_prefactor": 18.0}]}]}, "competing_reactions": {"fastest_steps_of_each_reactant_and_ligand": {"Co(iPr-amd)2*": [{"step": "Co(iPr-amd)2* → Co(CH3CH(CH2)NC(CH3)NCH(CH3)CH3)(iPr-amd)* + H*", "values": "as above"}, {"step": "Co(iPr-amd)2* → Co(iPr-amd)* + iPr-amd*", "note": "Its top is the highest of several saddles.", "rev-vdW-DF2": [-1.31, 0.62, 4.1, 5.2, 5.9], "r²SCAN+rVV10": [7.4, 7.9, 8.2], "optB88-vdW": [-1.06, 0.81, 2.1, 3.5, 4.5], "RPBE": [-0.94, 1.41, -4.3, -1.8, 0.0], "bonds_at_the_saddle": "Co–N 2.64 Å", "log10_prefactor": 10.6}, {"step": "Co(iPr-amd)2* → Co(iPr-amd)2(g)", "rev-vdW-DF2": [2.75, 2.75, -8.0, -2.9, 0.6], "r²SCAN+rVV10": [2.15, 2.15, -1.6, 2.4, 5.1], "optB88-vdW": [2.95, 2.95, -10.2, -4.7, -0.9], "RPBE": [-0.74, 0.0, 13.0, 13.1, 13.1], "log10_prefactor": 21.3}], "Al(CH3CH(CH2)CH3)3*": [{"step": "Al(CH3CH(CH2)CH3)3* → Al(CH3CH(CH2)CH3)2* + CH3CH(CH2)CH3*", "values": "as above"}, {"step": "Al(CH3CH(CH2)CH3)3* → Al(CH3CH(CH2)CH3)3(g)", "rev-vdW-DF2": [1.84, 1.84, -0.7, 2.8, 5.2], "r²SCAN+rVV10": [2.13, 2.13, -3.8, 0.2, 3.0], "optB88-vdW": [1.87, 1.87, -1.0, 2.5, 5.0], "RPBE": [-0.48, 0.0, 13.0, 13.1, 13.1], "log10_prefactor": 18.9}], "iPr-amd*": [{"step": "iPr-amd* → CH3CH(CH2)NC(CH3)NCH(CH3)CH3* + H*", "values": "as above"}], "CH3CH(CH2)CH3*": [{"step": "CH3CH(CH2)CH3* → CH3C(CH2)CH3* + H*", "values": "as above"}, {"step": "CH3CH(CH2)CH3* → CH3CH(CH)CH3* + H*", "rev-vdW-DF2": [-0.47, 0.25, 11.0, 11.3, 11.6], "r²SCAN+rVV10": [-0.59, 0.3, 10.5, 11.0, 11.3], "optB88-vdW": [-0.38, 0.29, 10.6, 11.0, 11.4], "RPBE": [-0.39, 0.28, 10.7, 11.1, 11.4], "bonds_at_the_saddle": "C–H 1.65 Å", "log10_prefactor": 13.6}]}, "the_precursor_alone": {"about": "One dose and purge of the precursor on the clean face at 400 °C, in rev-vdW-DF2's simulation.", "gases_given_off_less_taken_up_per_nm2": {"H2(g)": 7.7, "CH3CN(g)": 0.91, "Co(iPr-amd)2(g)": -0.53, "HCN(g)": 0.05}, "left_on_each_nm2": {"C2*": 2.2, "CN*": 1.2, "C*": 1.0, "Co*": 0.21}, "one_of_its_routes": "Co(iPr-amd)2(g) → Co(s) + 2 CH3CN(g) + 14 H2(g) + 4 C2* + 2 CN* + 2 C*", "steps": [{"step": "Co(iPr-amd)2(g) → Co(iPr-amd)2*", "values": "as above"}, {"step": "Co(iPr-amd)2* → Co(CH3CH(CH2)NC(CH3)NCH(CH3)CH3)(iPr-amd)* + H*", "values": "as above"}, {"step": "Co(CH3CH(CH2)NC(CH3)NCH(CH3)CH3)(iPr-amd)* → Co(iPr-amd)* + CH3CH(CH2)NC(CH3)NCH(CH3)CH3*", "values": "as above"}, {"step": "Co(iPr-amd)* → Co* + iPr-amd*", "values": "as above"}, {"step": "iPr-amd* → CH3CH(CH2)NC(CH3)NCH(CH3)CH3* + H*", "values": "as above"}, {"step": "CH3CH(CH2)NC(CH3)NCH(CH3)CH3* → CH3CH(CH)NC(CH3)NCH(CH3)CH3* + H*", "times": "2", "values": "as above"}, {"step": "CH3CH(CH)NC(CH3)NCH(CH3)CH3* → CH3CH(CH3)NC(CH3)N* + CH3CHCH*", "times": "2", "values": "as above"}, {"step": "CH3CH(CH3)NC(CH3)N* → CH3CH(CH2)NC(CH3)N* + H*", "times": "2", "values": "as above"}, {"step": "CH3CH(CH2)NC(CH3)N* → CH3C(N)NCH(CH2)CH2* + H*", "times": "2", "values": "as above"}, {"step": "CH3C(N)NCH(CH2)CH2* → CH3C(N)NCH(CH)CH2* + H*", "times": "2", "values": "as above"}, {"step": "CH3C(N)NCH(CH)CH2* → CH3C(N)N* + CH2CHCH*", "times": "2", "values": "as above"}, {"step": "CH3C(N)N* → CH3CN* + N*", "times": "2", "values": "as above"}, {"step": "CH2CHCH* → CHCHCH* + H*", "times": "2", "values": "as above"}, {"step": "CH3CHCH* → CH3CHC* + H*", "times": "2", "values": "as above"}, {"step": "CHCHCH* → C2H2* + CH*", "times": "2", "values": "as above"}, {"step": "CH3CHC* → CH3CC* + H*", "times": "2", "values": "as above"}, {"step": "CH3CC* → CH2CC* + H*", "times": "2", "values": "as above"}, {"step": "CH2CC* → CHCC* + H*", "times": "2", "values": "as above"}, {"step": "CH3CN* → CH3CN(g)", "times": "2", "values": "as above"}, {"step": "CHCC* → C2* + CH*", "times": "2", "rev-vdW-DF2": [-0.06, 0.77, 4.9, 6.3, 7.3], "r²SCAN+rVV10": [-0.04, 0.78, 4.9, 6.3, 7.2], "optB88-vdW": [-0.09, 0.81, 4.5, 6.0, 7.0], "RPBE": [-0.08, 0.68, 5.9, 7.2, 8.0], "bonds_at_the_saddle": "C–C 1.98 Å", "log10_prefactor": 13.1}, {"step": "C2H2* → CHC* + H*", "times": "2", "values": "as above"}, {"step": "CHC* → C2* + H*", "times": "2", "values": "as above"}, {"step": "CH* → C* + H*", "times": "4", "values": "as above"}, {"step": "C* + N* → CN*", "times": "2", "values": "as above"}, {"step": "2 H* → H2*, with no saddle by assumption", "times": "14", "values": "as above"}, {"step": "H2* → H2(g)", "times": "14", "values": "as above"}, {"step": "Co* → Co(s)", "values": "as above"}]}, "by_thermodynamics": {"about": "Each reactant's most favourable overall reaction by itself or with the film, whatever its rate, among the calculated solids and this network's gases, by rev-vdW-DF2's free energy at 300 °C.", "Co(iPr-amd)2": {"reaction": "4 CoAl(s) + Co(iPr-amd)2(g) → 4 AlN(s) + 5 Co(s) + 15/2 C(s) + 17/2 CH4(g)", "electronic energy, and free energy at 200, 300 and 400 °C with each gas at 1 bar, in eV": {"rev-vdW-DF2": [-12.08, -17.25, -18.17, -19.05], "r²SCAN+rVV10": [-13.03, -18.2, -19.11, -20.0], "optB88-vdW": [-12.96, -18.13, -19.04, -19.93], "RPBE": [-10.82, -15.99, -16.9, -17.79]}, "agreement": "The functionals agree on the sign at 300 °C, where they differ by up to 2.21 eV, or 12% of its mean size."}, "Al(CH3CH(CH2)CH3)3": {"reaction": "Al(CH3CH(CH2)CH3)3(g) → 1/4 Al4C3(s) + 9/2 C(s) + 27/4 CH4(g)", "electronic energy, and free energy at 200, 300 and 400 °C with each gas at 1 bar, in eV": {"rev-vdW-DF2": [-2.94, -6.81, -7.52, -8.21], "r²SCAN+rVV10": [-3.08, -6.95, -7.65, -8.34], "optB88-vdW": [-2.96, -6.83, -7.54, -8.23], "RPBE": [-3.07, -6.94, -7.64, -8.34]}, "agreement": "The functionals agree on the sign at 300 °C, where they differ by up to 0.13 eV, or 2% of its mean size."}}, "decomposition_in_the_gas": {"method": "Single points in Gaussian bases in our DFT code, on PBE0-D3(BJ) structures, for the single steps that a search with the learned potential OrbMol-v2 found likeliest. Saddles have transition-state theory's rates, and bonds that break without one a ceiling, from rejoining at every collision. The rates are for 10 Pa of the vapour in 100 Pa of N2, and are forward ones alone, so less is lost where the products rejoin. Surfaces, chains and routes of several steps aren't counted, and can be far faster. Against 5 measured rates of silanes' and aluminium alkyls' eliminations at high pressure, the rates were off by a mean factor of 18.1 in ωB97M-V, 19.8 in PBE0-D3(BJ) and 86.0 in r²SCAN-D4. As free-energy barriers, in ωB97M-V, 8 differences between them of over 0.2 eV (0.68 on average) were 29% off, and 100% had the right sign. So ωB97M-V missed our pass mark (tenfold, with differences under 50% off and 85% right in sign). No transition metal's rate was checked, nor the slowing at low pressure. These rates aren't in the simulation.", "Co(iPr-amd)2": {"fastest_at_400_°C": "Co(iPr-amd)2 → CoH(iPr-amd) + CH3CH(CH3)NC(CH3)NC(CH3)CH3", "log10 of the calculated channels' forward rate per second at 200, 300 and 400 °C": {"ωB97M-V": [-5.5, -2.3, 0.0], "PBE0-D3(BJ)": [-6.2, -1.9, 0.3], "r²SCAN-D4": [-5.7, -0.9, 1.3], "ωB97M(2)": [-6.5, -2.5, -0.1]}}, "Al(CH3CH(CH2)CH3)3": {"fastest_at_400_°C": "Al(CH3CH(CH2)CH3)3 → AlH(CH3CH(CH2)CH3)2 + CH3C(CH2)CH3", "doubts": ["Some of these results are doubtful; see the notes after them."], "log10 of the calculated channels' forward rate per second at 200, 300 and 400 °C": {"ωB97M-V": [1.4, 3.6, 5.1], "PBE0-D3(BJ)": [2.2, 4.3, 5.7], "r²SCAN-D4": [3.6, 5.4, 6.4], "ωB97M(2)": [1.1, 3.3, 4.9], "CCSD(T)": [1.1, 3.3, 4.9]}, "notes_on_the_results": {"doubts": ["This molecule is one of the check's. At 140 °C and high pressure, ωB97M-V's rate for single molecules is 280 times too fast."]}}}}, "simulated_growth": {"about": "Simulated every 25 °C. Growth is the metal's atoms a nm² in the last cycle, and counts from 0.15. It's unlimited, as in chemical vapour deposition, if it's over 30 or if a dose of the precursor by itself still deposits over a quarter as much after 200 to 1,900 s of it, on the shared steps, which lack any traps or routes that this cycle's add. That deposit may then still be changing, by tenfold or more. What one reactant deposits otherwise is named at about that share, and etching is a net loss of the metal. Such rates assume an endless supply of gas. Self-limited growth needn't be saturated, since the cycle may clear the residues that stop a reactant by itself. A window is where growth is self-limited, the metal's share of the deposit is within 9 at.% of the film's, the precursor doesn't go on depositing with its residues, and no foreign solid is named. One is named only if it's favoured at the end of every dose (in unlimited growth, of the precursor's), among the elements and the incomplete set of compounds, nearly all binary, that were calculated. The face also has to hold over one atom a nm² of each of its foreign elements, even if only in whole ligands, so a solid may be favoured within a window too. Of several, the one that gains most for each of its atoms is named, though another may be more stable. All four functionals put every checked deposition from a halide, a carbonyl or RuO4 too far uphill, by about half of its enthalpy's mean size, so a lack of growth, or etching, may be false even where they agree.", "doubt": "As the precursor lands, a ligand already lets go of much of its hold on the metal, so its binding includes that, and its first barriers aren't those of the whole molecule. Whether a search finds such a form is partly chance, and can make similar precursors' binding differ by over 2 eV. The precursor's carbon has no sink in the model's main runs, so any that stays shuts the face, and limits the growth by assumption. A lack of deposition by the precursor alone, or a window's upper end, is therefore no sign that it's stable. In the other limit, if its carbon can also become graphite with no barrier, which may be too easy, the precursor alone first goes on depositing at 475 °C in rev-vdW-DF2. Only bare C atoms and chains become graphite, so any other fragments can jam the face, and delay that by over 100 K. Each functional takes free Co(iPr-amd)2 at its own lowest spin, with 1 unpaired electron in rev-vdW-DF2, but 3 in r²SCAN+rVV10 and 3 in RPBE. On the face they all began from rev-vdW-DF2's spin, so one that favours another may bind it too weakly, by up to several tenths of an eV.", "rev-vdW-DF2": {"outcomes": {"50 to 100 °C": "no growth of CoAl, with solid C favoured", "125 to 175 °C": "no growth of CoAl, with solid AlN favoured", "200 to 250 °C": "no growth of CoAl, with solid C favoured", "275 °C": "no growth of CoAl, with solid AlN favoured", "300 to 650 °C": "no growth of CoAl, with solid C favoured"}, "°C": [100, 150, 200, 250, 300, 350, 400], "Co in a cycle": [0, 0, 0, 0, 0, 0, 0], "Al in a cycle": [0, 0, 0.043, 0, 0, 0, 0], "Co from the precursor alone, with no sink for its carbon": [0, 0, 0, 0, 0, 0, 0], "Co from the precursor alone, if its residues can form solids, and its carbon graphite, with no barrier": [0, 0.014, 0.0054, 0, 0, 0.008, 0.0084], "still_changing_in_the_last_cycle": "125 and 175 to 200 °C", "C left in broken ligands by its first dose": [13, 13, 12, 10, 8.7, 7.7, 6.6], "at_400_°C_where_the_cycles_give_no_growth": {"left_on_each_nm2": {"CCC*": 5.4, "Al(CH3CH(CH2)CH3)*": 3.2, "Al*": 1.8}, "most_limiting_step": "Al(CH3CH(CH2)CH3)* + H* → Al* + CH3CH(CH3)CH3*, in the dose and purge of Al(CH3CH(CH2)CH3)3. Its barrier on the bare face is 1.88 eV. Made ten times faster both ways, it raises the growth a few cycles later from 5e-08 to 1.5e-07, the most of 2 tried that pile up no residue. Over the last 20 of 200 more cycles the mean growth is 8.4e-08 with that haste, and 1.4e-08 without."}}, "r²SCAN+rVV10": {"outcomes": {"50 to 125 °C": "no growth of CoAl, with solid C favoured", "150 to 300 °C": "no growth of CoAl, with solid AlN favoured", "325 to 650 °C": "no growth of CoAl, with solid C favoured"}, "°C": [100, 150, 200, 250, 300, 350, 400], "Co in a cycle": [0, 0, 0, 0, 0, 0, 0], "Al in a cycle": [0, 0, 0.07, 0.035, 0, 0, 0], "Co from the precursor alone, with no sink for its carbon": [0, 0, 0, 0, 0, 0, 0], "Co from the precursor alone, if its residues can form solids, and its carbon graphite, with no barrier": [0, 0, 0.0099, 0, 0, 0, 0], "still_changing_in_the_last_cycle": "200 and 250 °C", "C left in broken ligands by its first dose": [15, 13, 13, 12, 9.0, 7.3, 5.6], "at_400_°C_where_the_cycles_give_no_growth": {"left_on_each_nm2": {"Al*": 5.7, "CCC*": 5.4, "Al(CH3CH(CH2)CH3)*": 3.2, "N*": 0.051}}}, "optB88-vdW": {"outcomes": {"50 to 100 °C": "no growth of CoAl, with solid C favoured", "125 to 150 °C": "no growth of CoAl, with solid AlN favoured", "175 °C": "no growth of CoAl, with solid C favoured", "200 to 300 °C": "no growth of CoAl, with solid AlN favoured", "325 to 650 °C": "no growth of CoAl, with solid C favoured"}, "°C": [100, 150, 200, 250, 300, 350, 400], "Co in a cycle": [0, 0, 0, 0, 0, 0, 0], "Al in a cycle": [0, 0, 0, 0, 0, 0.0055, 0], "Co from the precursor alone, with no sink for its carbon": [0, 0, 0, 0, 0, 0, 0], "Co from the precursor alone, if its residues can form solids, and its carbon graphite, with no barrier": [0, 0.017, 0.0068, 0, 0, 0.0054, 0.024], "still_changing_in_the_last_cycle": "325 °C", "C left in broken ligands by its first dose": [12, 13, 12, 8.7, 8.1, 7.6, 7.4], "at_400_°C_where_the_cycles_give_no_growth": {"left_on_each_nm2": {"Al*": 6.3, "CCC*": 5.4, "Al(CH3CH(CH2)CH3)*": 3.2}, "most_limiting_step": "The face is still slowly filling with C, of which the doses remove less than they bring."}}, "RPBE": {"outcomes": {"50 to 375 °C": "no growth of CoAl", "400 to 650 °C": "no growth of CoAl, with solid C favoured"}, "°C": [100, 150, 200, 250, 300, 350, 400], "Co in a cycle": [0, 0, 0, 0, 0, 0, 0], "Al in a cycle": [0, 0, 0, 0, 0, 0, 0], "Co from the precursor alone, with no sink for its carbon": [0, 0, 0, 0, 0, 0, 0], "Co from the precursor alone, if its residues can form solids, and its carbon graphite, with no barrier": [0, 0, 0, 0, 0, 0, 0], "C left in broken ligands by its first dose": [0, 0, 0, 0, 0, 0, 0], "at_400_°C_where_the_cycles_give_no_growth": {"left_on_each_nm2": {"C*": 1.0, "Al*": 0.1}, "most_limiting_step": "The face is still slowly filling with C, of which the doses remove less than they bring."}}, "rev-vdW-DF2, if every adsorbate crowds every other": {"50 to 150 °C": "no growth of CoAl, with solid C favoured", "175 to 325 °C": "no growth of CoAl, with solid AlN favoured", "350 to 650 °C": "no growth of CoAl, with solid C favoured"}}, "one_simulated_cycle": {"about": "Cycle 100 of rev-vdW-DF2's simulation at 400 °C, on each nm². Only the largest amounts are given.", "doses": [{"dose": "Co(iPr-amd)2", "gases_given_off_less_taken_up": {}, "left_after_its_purge": {"CCC*": 5.4, "Al(CH3CH(CH2)CH3)*": 3.2, "Al*": 1.8}, "change_in_solids": {}}, {"dose": "Al(CH3CH(CH2)CH3)3", "gases_given_off_less_taken_up": {}, "left_after_its_purge": {"CCC*": 5.4, "Al(CH3CH(CH2)CH3)*": 3.2, "Al*": 1.8}, "change_in_solids": {}}]}, "simulated_window_up_to_400_°C": {"rev-vdW-DF2": "none", "r²SCAN+rVV10": "none", "optB88-vdW": "none", "RPBE": "none", "agreement": "No functional has one.", "rev-vdW-DF2, if every adsorbate crowds every other": "none"}}